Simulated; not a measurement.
{"formula": "BiF3", "space_group": "Cmcm", "property": "Bader charges", "method": {"name": "r²SCAN+rVV10, with Bader's analysis of the density", "program": "our DFT code", "known_error": "In our tests on over 100 crystals, our DFT code's and VASP's mean charges of an element differed by 0.01 e in the median, and by about 0.3 e at most, in perchlorates, where our DFT code's match a calculation with all the electrons."}, "notes": ["A Bader charge is not an oxidation state: in a salt it's usually smaller, and in an alloy it also counts how the atoms share the space.", "Our own script averages the atoms' charges, and gives any maximum of the density on a bond between two like atoms of a non-metal or metalloid to those atoms.", "The values leave out spin–orbit coupling.", "The remaining notes are on the crystal's structure and ground state.", "Without spin–orbit coupling, the gap in r²SCAN+rVV10 of a compound of Pb, Bi or Po can be far wider than the real one, as it is in PbTe and Bi₂Te₃.", "With spin–orbit coupling a gap in r²SCAN+rVV10 is usually too narrow, so it needn't be nearer the real one than the gap without."], "caution": "The crystal's structure or ground state is in some doubt; see the notes after the results.", "structure": {"cell": {"a": 6.909, "b": 7.492, "c": 3.978}, "sites": [["Bi", "4c", 0, 0.2378, 0.25], ["F", "4c", 0, 0.9184, 0.25], ["F", "8g", 0.1925, 0.6313, 0.25]], "relaxed_in": "r²SCAN+rVV10", "starting_structure": "a calculated one from the Alexandria database"}, "values": {"mean_charges_e": {"Bi": 2.29, "F": -0.76}, "mean_basin_volumes_Å3": {"Bi": 16.1, "F": 11.8}}, "ground_state": {"method": "r²SCAN+rVV10", "program": "our DFT code", "energy_above_hull_meV_per_atom": 54, "magnetic_order": "none"}, "notes_on_the_results": {"notes": ["The remaining notes are on the crystal's structure and ground state.", "The crystal's relaxation moved far from the starting structure.", "The crystal's strongest bonds, judged by their lengths, formed layers before its relaxation, and now form a three-dimensional network.", "The crystal lies 54 meV per atom above another structure of this formula, one from the Materials Project in space group Pnma."]}, "run_times": {"this_property": ["Our DFT code, r²SCAN+rVV10 single point with Bader charges (8 atoms, 360 k-points): 12 s on 4 vCPUs (Intel Xeon)."]}}